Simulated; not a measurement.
{"formula": "Sc3Ge2S", "space_group": "Immm", "property": "plasma frequency and Fermi velocity", "method": {"name": "r²SCAN", "program": "The DFT code and BoltzTraP2 26.3.1", "known_error": "In our tests on 28 metals, its plasma frequencies missed the measured ones by 13% in the median and were mostly too high, most of all in the magnets Fe and FeSn, at 1.7 and 2.6 times the measured."}, "notes": ["BoltzTraP2 interpolated the bands from 290 irreducible k-points. The sums over the Fermi surface are at 300 K, without spin–orbit coupling. The plasma frequency is Drude's, unscreened. All electrons are taken to have one mean free path λ, which isn't calculated. Correlations that make electrons heavier are left out."], "structure": {"cell": {"a": 3.659, "b": 5.446, "c": 11.955}, "sites": [["Sc", "2a", 0, 0, 0], ["Sc", "4i", 0, 0, 0.3397], ["Ge", "4j", 0.5, 0, 0.1677], ["S", "2d", 0.5, 0, 0.5]], "relaxed_in": "r²SCAN", "starting_structure": "a calculated one from the Alexandria database"}, "values": {"plasma_frequency_eV": 3.64, "rms_fermi_velocity_1e5_m_per_s": 4.88, "resistivity_times_mean_free_path_1e-16_ohm_m2": 19.7, "lowest_plasma_frequency_eV": 2.6, "highest_plasma_frequency_eV": 4.6, "resistivity_times_mean_free_path_along_best_axis_1e-16_ohm_m2": 13.1, "resistivity_times_mean_free_path_along_worst_axis_1e-16_ohm_m2": 33.8}, "ground_state": {"method": "r²SCAN", "program": "dft", "energy_above_hull_meV_per_atom": 81, "magnetic_order": "none"}, "notes_on_the_results": {"notes": ["The plasma frequency is 4.60 eV along a, 3.45 along b and 2.60 along c, with a root mean square of 3.64. On their own k-mesh, these sums have 0.42 states per eV and atom at the Fermi level.", "The resistivity times λ is 13.1 × 10⁻¹⁶ Ω m² along a, 21.7 along b and 33.8 along c, with a harmonic mean of 19.7."]}, "run_times": {"this_property": ["r²SCAN single point with band energies (6 atoms, 432 k-points, bands at 112 k-points): 13 s on 4 vCPUs (AMD EPYC).", "r²SCAN single point with band energies, 2 runs (6 atoms, 432 k-points): 8 s (bands at 290 k-points) and 10 s (bands at 320 k-points) on 16 vCPUs (AMD EPYC).", "BoltzTraP2, band interpolation and Boltzmann transport, 2 runs (6 atoms, 5 bands): 5 s (112 irreducible k-points) and 6 s (290 irreducible k-points) on 4 vCPUs (AMD EPYC).", "Together these used 6.4 vCPU-minutes."]}}